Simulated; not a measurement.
{"formula": "Pt2AsTe", "space_group": "R3m", "property": "Bader charges", "method": {"name": "r²SCAN+rVV10, with Bader's analysis of the density", "program": "our DFT code", "known_error": "In our tests on over 100 crystals, our DFT code's and VASP's mean charges of an element differed by 0.01 e in the median, and by about 0.3 e at most, in perchlorates, where our DFT code's match a calculation with all the electrons."}, "notes": ["A Bader charge is not an oxidation state: in a salt it's usually smaller, and in an alloy it also counts how the atoms share the space.", "Our own script averages the atoms' charges, and gives any maximum of the density on a bond between two like atoms of a non-metal or metalloid to those atoms.", "Electrons between the atoms, as in an electride, count as an atom's unless the density has a maximum there.", "The values leave out spin–orbit coupling."], "structure": {"cell": {"a": 3.852, "c": 19.552}, "sites": [["Pt", "3a", 0, 0, 0], ["Pt", "3a", 0, 0, 0.2526], ["As", "3a", 0, 0, 0.5382], ["Te", "3a", 0, 0, 0.7355]], "relaxed_in": "r²SCAN+rVV10", "starting_structure": "a calculated one from the Alexandria database"}, "values": {"mean_charges_e": {"Pt": -0.37, "As": 0.32, "Te": 0.42}, "mean_basin_volumes_Å3": {"Pt": 19.5, "As": 19.2, "Te": 25.5}}, "ground_state": {"method": "r²SCAN+rVV10", "program": "our DFT code", "energy_above_hull_meV_per_atom": 112, "magnetic_order": "none"}, "run_times": {"this_property": ["Our DFT code, r²SCAN+rVV10 single point with Bader charges (4 atoms, 2,916 k-points): 66 s on 4 vCPUs (Intel Xeon)."]}}